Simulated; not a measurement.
{"formula": "MoCrAl", "space_group": "I4mm", "property": "orbital make-up of the electronic states", "method": {"name": "r²SCAN, with Löwdin's projections of the states", "program": "our DFT code", "known_error": "In our tests on 61 crystals, our DFT code and VASP agreed within 0.05 eV on a centre and 1 point on a share nine times in ten, but another choice of orbitals often changes a share by 10 to 60% of itself, and typically moves a centre by 0.1 eV, or by 0.3 for an early metal's d and 0.7 for a metal's p."}, "notes": ["Our DFT code projects the states on free atoms' orbitals, made orthogonal by Löwdin's method, and our own script averages over energy, so counts and shares are approximate.", "A shell's centre is the mean energy of the middle 80% of its filled states, over all its element's atoms, and its marks are the means around their 10% and 90% points. Its count includes its share of the bonds, so a formally empty shell has one too.", "Energies are from the Fermi level, and states are counted down to −17 eV. A shell may have gaps between its marks, so its centre is a mean and needn't be a level. Weight in a distant band can pull a mark far out, and the centre too.", "Densities of states are of both spins, and are converged to about 5%, except beside narrow peaks and in dips. Those at the Fermi level are averaged over about 0.1 eV, so beside a steep edge they take in its tail.", "The rest of the states lies in shells that aren't named, such as most elements' outer s, or in no orbital, as between the atoms. Most metals' empty p shells aren't projected on, so their neighbours' counts and shares take in part of that weight.", "The remaining notes are on the crystal's structure and ground state.", "r²SCAN puts the magnetic metals Cr, Fe and Co too low in energy beside many of their compounds, so one that has been made can seem unstable, most of all where that element is among its competing phases.", "r²SCAN can give a metal moments that are too large, or that the real one lacks, and can choose the wrong order."], "structure": {"cell": {"a": 3.114, "c": 8.843}, "sites": [["Mo", "2a", 0, 0, 0], ["Cr", "2a", 0, 0, 0.3541], ["Al", "2a", 0, 0, 0.6799]], "relaxed_in": "r²SCAN", "starting_structure": "a calculated one from the Alexandria database"}, "values": {"filled_shells": {"Mo 4d": {"electrons_per_atom": 5.4, "centre_eV": -2.52, "lower_mark_eV": -4.8, "upper_mark_eV": -0.8}, "Cr 3d": {"electrons_per_atom": 5.1, "centre_eV": -2.24, "lower_mark_eV": -4.1, "upper_mark_eV": -0.9}, "Al 3p": {"electrons_per_atom": 2.2, "centre_eV": -3.41, "lower_mark_eV": -6.5, "upper_mark_eV": -1.2}}, "states_at_the_fermi_level_per_eV_per_atom": 0.24, "mean_states_per_eV_per_atom_in_ranges_from_the_fermi_level": {"−1.5 to 0 eV": 0.75, "−0.3 to 0 eV": 0.2, "0 to 0.3 eV": 0.31, "0 to 1.5 eV": 0.77}, "shares_at_the_fermi_level_percent": {"Cr 3d": 46, "Mo 4d": 39, "Al 3p": 6, "the rest": 9}, "states_at_the_fermi_level_per_eV_per_atom_of_its_element": {"Mo 4d": 0.28, "Cr 3d": 0.34, "Al 3p": 0.048}}, "ground_state": {"method": "r²SCAN", "program": "our DFT code", "energy_above_hull_meV_per_atom": 135, "magnetic_order": "antiferromagnetic"}, "notes_on_the_results": {"notes": ["Within 1.5 eV of the Fermi level the density of states, per eV and atom and averaged over about 0.1 eV, is highest (1.51) at +0.60 eV. It stays above half of that from +0.48 to +0.78 eV. Within 1.5 eV of the Fermi level it is lowest (0.17) at −0.15 eV."]}, "run_times": {"this_property": ["Our DFT code, r²SCAN single point with density of states (6 atoms, 484 k-points, 3,528-point k-mesh for the density of states, spin-polarised): 30 s on 16 vCPUs (Intel Xeon)."]}}